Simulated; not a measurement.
{"formula": "Mg3Zr", "space_group": "P4/nmm", "property": "orbital make-up of the electronic states", "method": {"name": "r²SCAN, with Löwdin's projections of the states", "program": "our DFT code", "known_error": "In our tests on 61 crystals, our DFT code and VASP agreed within 0.05 eV on a centre and 1 point on a share nine times in ten, but another choice of orbitals often changes a share by 10 to 60% of itself, and typically moves a centre by 0.1 eV, or by 0.3 for an early metal's d and 0.7 for a metal's p."}, "notes": ["Our DFT code projects the states on free atoms' orbitals, made orthogonal by Löwdin's method, and our own script averages over energy, so counts and shares are approximate.", "A shell's centre is the mean energy of the middle 80% of its filled states, over all its element's atoms, and its marks are the means around their 10% and 90% points. Its count includes its share of the bonds, so a formally empty shell has one too.", "Energies are from the Fermi level, and states are counted down to −17 eV. A shell may have gaps between its marks, so its centre is a mean and needn't be a level. Weight in a distant band can pull a mark far out, and the centre too.", "Densities of states are of both spins, and are converged to about 5%, except beside narrow peaks and in dips. Those at the Fermi level are averaged over about 0.1 eV, so beside a steep edge they take in its tail."], "caution": "Some of these results are doubtful; see the notes after them.", "structure": {"origin_choice": 2, "cell": {"a": 3.094, "c": 19.024}, "sites": [["Mg", "2c", 0.25, 0.25, 0.0618], ["Mg", "2c", 0.25, 0.25, 0.3097], ["Mg", "2c", 0.25, 0.25, 0.8145], ["Zr", "2c", 0.25, 0.25, 0.5593]], "relaxed_in": "r²SCAN", "starting_structure": "a calculated one from the Alexandria database"}, "values": {"filled_shells": {"Zr 4d": {"electrons_per_atom": 3.3, "centre_eV": -1.46, "lower_mark_eV": -2.7, "upper_mark_eV": -0.4}}, "states_at_the_fermi_level_per_eV_per_atom": 0.55, "mean_states_per_eV_per_atom_in_ranges_from_the_fermi_level": {"−1.5 to 0 eV": 0.59, "−0.3 to 0 eV": 0.61, "0 to 0.3 eV": 0.56, "0 to 1.5 eV": 0.63}, "shares_at_the_fermi_level_percent": {"Zr 4d": 39, "the rest": 61}, "states_at_the_fermi_level_per_eV_per_atom_of_its_element": {"Zr 4d": 0.85}}, "ground_state": {"method": "r²SCAN", "program": "our DFT code", "energy_above_hull_meV_per_atom": 13, "magnetic_order": "none"}, "notes_on_the_results": {"notes": ["Within 1.5 eV of the Fermi level the density of states, per eV and atom and averaged over about 0.1 eV, is highest (0.76) at −0.90 eV. It stays above half of that from −2.88 to −0.48 eV, which reaches beyond those 1.5 eV. Within 1.5 eV of the Fermi level it is lowest (0.37) at −0.45 eV.", "The rest of the states lies in shells that aren't named, such as most elements' outer s, or in no orbital, as between the atoms. At the Fermi level it is so large that the named shells are a poor description. Most metals' empty p shells aren't projected on, so their neighbours' counts and shares take in part of that weight.", "The remaining notes are on the crystal's structure and ground state.", "Learned potentials relaxed some other structures of this formula and put them higher, and DFT didn't calculate them, so one may still be lower."]}, "run_times": {"this_property": ["Our DFT code, r²SCAN single point with density of states (8 atoms, 363 k-points, 1,764-point k-mesh for the density of states): 13 s on 16 vCPUs (AMD EPYC)."]}}